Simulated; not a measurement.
{"material": "amorphous SiO₂/largely crystalline HfO₂ with an oxide layer of 75% Ac and 25% Y", "family": "dipole layers between amorphous silica and largely crystalline hafnia", "design": {"dopant": "Y", "codopant": "Ac", "share": 75}, "added_cations_1e14_per_cm2": {"Ac": 5.44, "Y": 1.81}, "method": "Learned potentials made this structure. NEP89 quenched the two films, and PET-MAD relaxed them, and then, with every mass set to 25 u, melted the middle of the stack at 5000 K, held it at 3200 K for 4.5 ps, cooled it to 1400 K in 9 ps and then to 100 K, and relaxed it. r²SCAN at 500 eV (PAW, Γ point, dipole correction) then relaxed it for up to 12 steps, towards 0.12 eV/Å. Atoms tagged 0 stayed where the potentials put them, and those tagged 2 moved as one body. The undoped stacks' and crystalline oxides' values were calculated beforehand in the DFT code, with the same PAW files. A threshold shift is the vacuum step of a blank, which is the same stack with a layer of HfO₂, less this stack's.", "check_against_measurements": "This method missed its check: for six elements, differences between mean shifts were 0.32 V off, where 0.25 was allowed and predicting no change gives 0.44. That supports a large change's direction, and not its size. The other quantities are unchecked. No measured shift was compared for Ac. Measured with Y alone, in other stacks: −0.14 V for 0.1 nm of its oxide, and −0.22 V for 0.7 nm (Zheng et al., IEEE Transactions on Electron Devices, 2022).", "limits": "There is no silicon channel, gate metal or fixed charge, and the layer was put at the interface by hand. The potentials have no explicit long-range electrostatics. PET-MAD's energies favour large dipoles more than r²SCAN's do, so it probably exaggerates differences between layers. The slab's free faces can set its gap. The melt's height is fixed by an assumed volume for each oxide, which the added thickness mostly repeats.", "note": "This is one small glass. Its step scatters from glass to glass by 0.6 to 1.2 V, depending on the layer, so only the mean of many is a prediction. A state's shares are as the DFT code divides it among the atoms, and another division would give other shares.", "zero_of_the_shifts": "The blank only adds HfO₂ to HfO₂, which should shift nothing, yet its vacuum step lies 0.26 ± 0.05 V from that of the stack with no layer, for an unknown cause. So the zero of these shifts is unsure by about that much, and those from the blank were mostly more negative than the measured ones.", "threshold_shift_of_all_cells_V": {"mean": -0.555, "standard_error": 0.07, "cells": 128, "mean_from_the_stack_with_no_layer": -0.291}, "r2SCAN": {"vacuum_step_hafnia_less_silica_eV": -1.271, "slab_gap_eV": 3.892, "highest_filled_state_shares": {"Si": 0.0, "O": 0.96, "Hf": 0.02, "Y": 0.0, "Ac": 0.02}, "lowest_empty_state_shares": {"Si": 0.0, "O": 0.42, "Hf": 0.55, "Y": 0.01, "Ac": 0.01}, "threshold_shift_V": -0.811, "largest_force_left_eV_per_angstrom": 0.089, "dopants": {"Ac": {"effective_coordination_number": 6.09, "oxygen_bond_angstrom": 2.554, "share_of_its_oxygens_on_Si": 0.52, "share_of_its_oxygens_on_Hf": 0.52}, "Y": {"effective_coordination_number": 6.11, "oxygen_bond_angstrom": 2.297, "share_of_its_oxygens_on_Si": 0.54, "share_of_its_oxygens_on_Hf": 0.46}}, "Si_O_Si_bridges": 42, "oxygens_on_one_Si": 13, "O_O_bonds": 0}, "structure_from_the_learned_potentials": {"cell_angstrom": [10.5, 10.5, 30.0], "elements": "Si Si Si O O Si O Si O O O O O Si O Si O Si O O O Si O O Si O O O O O Si Si Si O Si Si O Si O O O O Si O Si O O O O O Si Si O O O Si Si O O O Si O O Si O O O O O O O O Hf O O O Hf O O O O O O O O O O O Hf Hf O O O O Hf O Hf Hf Hf Hf Hf O O O O Hf O Hf O Hf Hf O O O O Hf O O Hf O Hf Hf Hf O O Hf Hf O Hf Hf O O O O Hf O O O O O O O O O O O O Y Ac Ac Ac O O O O Ac O O O O O Ac Ac Y", "tags": "10000010011110101010001000001111110011000001101000111111111011110110100012221221221222211111122111212121121212221121112221122111221221211122122111111111111111111111", "positions_angstrom": [[4.014, 9.412, 12.695], [4.351, 6.326, 9.035], [2.448, 8.462, 8.186], [2.838, 4.144, 6.346], [7.627, 9.33, 5.488], [5.653, 1.527, 7.935], [5.13, 0.75, 9.232], [7.677, 0.293, 6.182], [6.146, 0.677, 6.616], [9.823, 5.383, 12.43], [8.073, 6.176, 19.0], [4.078, 6.075, 10.606], [4.448, 9.451, 11.077], [7.079, 5.138, 6.288], [7.707, 7.314, 12.647], [1.261, 4.443, 6.596], [2.618, 3.962, 10.374], [0.442, 7.311, 6.537], [6.639, 1.473, 11.431], [1.574, 8.473, 6.802], [0.241, 3.421, 5.794], [9.214, 2.897, 6.111], [9.652, 3.011, 13.18], [8.537, 1.519, 5.452], [8.112, 7.9, 6.118], [5.745, 7.101, 8.876], [7.882, 7.853, 7.739], [10.353, 6.924, 7.987], [0.065, 3.576, 10.59], [8.02, 3.77, 11.306], [0.273, 7.315, 9.561], [7.96, 0.439, 11.286], [8.27, 7.885, 11.238], [0.964, 6.001, 10.248], [7.291, 6.694, 8.728], [4.309, 4.074, 7.024], [5.47, 4.02, 11.219], [9.119, 2.888, 17.911], [3.362, 9.729, 8.534], [4.557, 2.524, 7.337], [8.149, 4.062, 5.727], [8.451, 0.153, 7.6], [8.473, 1.536, 8.469], [9.854, 7.932, 10.775], [3.924, 10.438, 9.879], [7.405, 5.312, 7.88], [1.425, 8.432, 9.441], [3.285, 7.091, 8.1], [7.002, 2.208, 8.538], [9.685, 7.836, 5.684], [6.641, 3.051, 11.846], [9.551, 3.931, 11.789], [7.838, 6.667, 10.214], [3.536, 5.22, 12.756], [0.107, 1.551, 15.07], [0.597, 2.501, 13.867], [2.782, 1.472, 12.137], [8.821, 1.08, 10.017], [1.275, 1.672, 12.637], [4.376, 4.826, 8.459], [3.836, 4.281, 11.436], [7.627, 9.354, 10.903], [3.661, 2.804, 12.348], [1.19, 4.445, 9.801], [0.984, 4.418, 8.215], [2.84, 0.907, 10.611], [3.435, 0.343, 13.133], [9.368, 2.627, 7.709], [8.861, 1.384, 17.298], [7.318, 6.586, 5.554], [1.026, 5.926, 5.958], [5.529, 4.662, 6.099], [3.404, 8.478, 18.898], [3.752, 6.496, 22.726], [6.239, 1.249, 24.485], [3.752, 9.995, 22.727], [6.386, 2.809, 20.392], [6.281, 6.496, 22.528], [1.034, 6.492, 22.549], [5.489, 6.111, 18.677], [6.238, 4.747, 24.482], [3.439, 1.242, 24.546], [5.094, 1.361, 20.955], [8.679, 8.244, 24.548], [0.993, 4.742, 24.505], [6.239, 8.252, 24.478], [9.008, 2.989, 22.734], [6.048, 2.907, 16.255], [5.817, 10.034, 20.377], [9.207, 6.907, 17.324], [4.987, 8.168, 20.725], [0.101, 4.778, 20.844], [1.772, 0.963, 19.524], [6.281, 10.003, 22.524], [2.29, 6.493, 24.128], [8.783, 3.915, 16.69], [0.903, 6.658, 20.385], [2.03, 6.639, 16.954], [10.126, 1.24, 23.028], [8.139, 10.124, 18.188], [7.532, 9.994, 24.113], [2.769, 6.468, 19.345], [1.035, 9.994, 22.548], [3.077, 4.785, 17.288], [7.997, 3.283, 19.091], [2.29, 2.991, 24.128], [8.42, 8.671, 16.847], [10.123, 4.74, 23.031], [6.501, 0.063, 16.592], [7.531, 6.493, 24.115], [2.29, 9.993, 24.129], [9.008, 9.992, 22.732], [10.162, 8.149, 20.923], [0.133, 2.916, 18.446], [6.283, 2.992, 22.526], [0.911, 2.892, 20.36], [9.995, 9.947, 18.769], [6.914, 0.926, 19.296], [7.531, 2.99, 24.114], [3.439, 8.243, 24.545], [4.87, 4.745, 23.009], [3.866, 4.768, 19.132], [6.572, 6.741, 20.184], [1.036, 2.987, 22.546], [3.754, 2.994, 22.73], [0.629, 10.037, 20.422], [5.232, 1.432, 17.416], [3.991, 7.563, 17.132], [4.869, 8.247, 23.007], [4.871, 1.245, 23.008], [1.896, 8.767, 17.581], [0.995, 8.244, 24.506], [8.677, 4.74, 24.546], [2.683, 6.254, 15.141], [10.124, 8.243, 23.03], [5.546, 4.714, 20.772], [10.195, 1.305, 20.988], [5.237, 3.129, 18.731], [0.995, 1.245, 24.505], [8.681, 1.24, 24.547], [1.484, 3.777, 14.27], [9.009, 6.492, 22.736], [3.438, 4.744, 24.543], [7.216, 8.77, 19.547], [0.064, 6.646, 15.831], [3.067, 8.11, 12.771], [0.368, 6.514, 18.429], [6.836, 4.602, 17.617], [5.841, 8.085, 15.854], [1.294, 0.708, 17.185], [8.011, 1.439, 14.802], [5.306, 8.936, 13.555], [8.572, 0.42, 12.764], [7.532, 6.252, 16.305], [5.719, 6.035, 14.318], [1.398, 6.434, 13.266], [2.68, 3.694, 20.197], [4.573, 10.137, 18.748], [6.722, 3.216, 13.471], [2.083, 8.606, 20.387], [3.515, 1.548, 16.559], [8.041, 5.336, 14.179], [3.853, 4.015, 14.99], [5.157, 6.884, 12.449]]}, "structure_after_r2SCAN": {"cell_angstrom": [10.5, 10.5, 30.0], "elements": "Si Si Si O O Si O Si O O O O O Si O Si O Si O O O Si O O Si O O O O O Si Si Si O Si Si O Si O O O O Si O Si O O O O O Si Si O O O Si Si O O O Si O O Si O O O O O O O O Hf O O O Hf O O O O O O O O O O O Hf Hf O O O O Hf O Hf Hf Hf Hf Hf O O O O Hf O Hf O Hf Hf O O O O Hf O O Hf O Hf Hf Hf O O Hf Hf O Hf Hf O O O O Hf O O O O O O O O O O O O Y Ac Ac Ac O O O O Ac O O O O O Ac Ac Y", "tags": "10000010011110101010001000001111110011000001101000111111111011110110100012221221221222211111122111212121121212221121112221122111221221211122122111111111111111111111", "positions_angstrom": [[3.938, 9.455, 12.646], [4.351, 6.326, 9.035], [2.448, 8.462, 8.186], [2.838, 4.144, 6.346], [7.627, 9.33, 5.488], [5.653, 1.527, 7.935], [5.135, 0.751, 9.219], [7.677, 0.293, 6.182], [6.146, 0.677, 6.616], [9.709, 5.45, 12.314], [8.193, 6.476, 18.85], [4.087, 6.082, 10.596], [4.429, 9.505, 11.056], [7.079, 5.138, 6.288], [7.593, 7.38, 12.58], [1.261, 4.443, 6.596], [2.583, 3.979, 10.367], [0.442, 7.311, 6.537], [6.654, 1.45, 11.383], [1.574, 8.473, 6.802], [0.241, 3.421, 5.794], [9.214, 2.897, 6.111], [9.592, 3.074, 13.067], [8.537, 1.519, 5.452], [8.112, 7.9, 6.118], [5.745, 7.101, 8.876], [7.882, 7.853, 7.739], [10.353, 6.924, 7.987], [0.005, 3.616, 10.517], [7.953, 3.787, 11.183], [0.259, 7.342, 9.565], [7.968, 0.421, 11.233], [8.235, 7.91, 11.193], [0.96, 6.031, 10.242], [7.291, 6.694, 8.728], [4.309, 4.074, 7.024], [5.409, 3.944, 11.058], [9.24, 3.182, 17.772], [3.362, 9.729, 8.534], [4.557, 2.524, 7.337], [8.149, 4.062, 5.727], [8.451, 0.153, 7.6], [8.473, 1.536, 8.469], [9.837, 7.977, 10.767], [3.908, 10.472, 9.858], [7.405, 5.312, 7.88], [1.415, 8.451, 9.43], [3.285, 7.091, 8.1], [7.002, 2.208, 8.538], [9.685, 7.836, 5.684], [6.595, 3.042, 11.732], [9.467, 3.997, 11.679], [7.883, 6.652, 10.185], [3.556, 5.244, 12.712], [0.126, 1.668, 14.949], [0.566, 2.625, 13.736], [2.74, 1.526, 12.07], [8.85, 1.09, 9.997], [1.226, 1.787, 12.505], [4.376, 4.826, 8.459], [3.824, 4.296, 11.4], [7.6, 9.363, 10.788], [3.649, 2.826, 12.332], [1.169, 4.475, 9.796], [0.984, 4.418, 8.215], [2.826, 0.968, 10.544], [3.31, 0.368, 13.081], [9.368, 2.627, 7.709], [8.947, 1.687, 17.168], [7.318, 6.586, 5.554], [1.026, 5.926, 5.958], [5.529, 4.662, 6.099], [3.496, 8.754, 18.765], [3.882, 6.803, 22.56], [6.369, 1.556, 24.319], [3.882, 10.302, 22.562], [6.504, 3.106, 20.228], [6.411, 6.803, 22.362], [1.164, 6.799, 22.383], [5.618, 6.415, 18.514], [6.368, 5.054, 24.316], [3.569, 1.549, 24.38], [5.218, 1.664, 20.798], [8.808, 8.551, 24.382], [1.123, 5.049, 24.339], [6.369, 8.559, 24.312], [9.138, 3.296, 22.568], [6.223, 3.152, 16.156], [5.916, 10.333, 20.204], [9.355, 7.15, 17.116], [5.107, 8.471, 20.581], [0.21, 5.072, 20.697], [1.897, 1.267, 19.412], [6.41, 10.31, 22.358], [2.42, 6.8, 23.963], [8.934, 4.258, 16.595], [1.0, 6.954, 20.217], [2.175, 6.869, 16.808], [10.256, 1.548, 22.862], [8.261, 10.406, 18.032], [7.661, 10.301, 23.947], [2.892, 6.752, 19.293], [1.165, 10.301, 22.382], [3.154, 5.029, 17.23], [8.122, 3.573, 18.961], [2.42, 3.298, 23.962], [8.575, 8.934, 16.723], [10.253, 5.048, 22.865], [6.614, 0.289, 16.481], [7.661, 6.8, 23.949], [2.42, 10.3, 23.963], [9.138, 10.299, 22.566], [10.263, 8.451, 20.765], [0.258, 3.2, 18.303], [6.413, 3.299, 22.36], [1.039, 3.174, 20.198], [10.121, 10.275, 18.613], [7.003, 1.226, 19.123], [7.661, 3.297, 23.948], [3.568, 8.55, 24.379], [5.0, 5.052, 22.843], [3.979, 5.066, 19.034], [6.703, 7.051, 20.011], [1.166, 3.294, 22.38], [3.884, 3.301, 22.564], [0.744, 10.344, 20.262], [5.373, 1.708, 17.303], [4.053, 7.801, 17.033], [4.999, 8.554, 22.841], [5.001, 1.552, 22.842], [1.996, 9.066, 17.457], [1.124, 8.551, 24.34], [8.807, 5.047, 24.38], [2.806, 6.392, 15.038], [10.254, 8.55, 22.865], [5.653, 5.017, 20.63], [10.295, 1.609, 20.834], [5.348, 3.431, 18.595], [1.125, 1.552, 24.34], [8.811, 1.547, 24.381], [1.427, 3.918, 14.128], [9.138, 6.8, 22.57], [3.567, 5.052, 24.378], [7.338, 9.077, 19.407], [0.223, 6.934, 15.657], [3.018, 8.141, 12.676], [0.493, 6.773, 18.268], [6.952, 4.894, 17.482], [5.963, 8.298, 15.783], [1.4, 0.967, 17.031], [8.041, 1.514, 14.674], [5.225, 9.018, 13.527], [8.607, 0.349, 12.691], [7.663, 6.517, 16.144], [5.682, 6.088, 14.333], [1.316, 6.479, 13.274], [2.813, 3.964, 20.08], [4.67, 10.416, 18.599], [6.634, 3.241, 13.35], [2.178, 8.902, 20.245], [3.671, 1.848, 16.414], [7.957, 5.332, 14.08], [3.914, 4.129, 14.925], [5.075, 6.942, 12.475]]}, "run_times": ["melt and quench of 2 cells with the learned potential PET-MAD, 64 runs (164 atoms): 2,298 to 8,428 s each on 4 vCPUs (AMD EPYC, Intel Xeon).", "r²SCAN relaxation, 128 runs (164 atoms): 363 to 3,059 s each on 16 vCPUs (AMD EPYC, Intel Xeon).", "HSE06 single point, 4 runs (164 atoms): 1,008 to 1,417 s each on 16 vCPUs (AMD EPYC, Intel Xeon)."]}